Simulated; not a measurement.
{"property": "how strain changes a point defect's energies", "host": "fcc Ir", "formula": "Ir", "defect": "Re on a site of Ir", "symbol": "Re_Ir", "method": "Plane-wave PAW DFT, in a supercell of 108 sites with 6×6×6 k-points, Methfessel–Paxton smearing of 0.2 eV and the defect's own symmetry, at 0 K and without vibrations, dispersion or spin–orbit coupling. It started on that site and was rattled and relaxed, and no other site was searched. PBEsol relaxed the atoms to 0.005 eV/Å without strain, and to 0.01 at each strain of the series. r²SCAN and RPBE each moved the atoms again, without strain. Each method has its own lattice and elastic constants, and its cutoff's middle is 390 eV in PBEsol, 570 eV in r²SCAN and 390 eV in RPBE. Each relaxed cell was searched for lower electronic states of that symmetry. A strained one starts from the unstrained structure and magnetic order, so another form may come lower under strain. Dipoles come from the stress less the perfect supercell's, averaged over the defect's own symmetry.", "known_error": "On about 4×4×4 k-points the main method (PBEsol, or RPBE in Fe, Co and Ni) missed 63 measured volumes of solutes and vacancies in elemental metals by just over 25% of their mean size on average, with every clear sign right, which narrowly fails a mark that was set beforehand. It was worst in iron and for both vacancies that were checked, whose contractions came out about twice the measured ones. No compound was checked. The series' departures from straight lines depend on the k-mesh, and are unsure.", "definitions": "Strain and stress are positive in tension. The conventional cell's a lies along x and its b in the plane of x and y, and tensors are listed as xx, yy, zz, yz, xz and xy. The elastic dipole is minus the formation energy's slope in the strain, with the atoms' chemical potentials fixed. The relaxation volume is that energy's slope in the pressure, where 1 Å³ is 6.24 meV/GPa. It's the crystal's change of volume at a fixed number of sites. An atom's listed neighbours are only its nearest, and may leave out bonds that are over about a tenth longer. Under biaxial strain the crystal is a film on the named plane with a free face, and under uniaxial stress a bar along the named direction with free sides, both by linear elasticity.", "notes": [], "host_crystal": {"space_group": "Fm-3m", "a_b_c_Å": {"PBEsol": [3.83, 3.83, 3.83], "r²SCAN": [3.845, 3.845, 3.845], "RPBE": [3.886, 3.886, 3.886]}, "volume_per_atom_Å3": {"PBEsol": 14.05, "r²SCAN": 14.21, "RPBE": 14.67}, "bulk_modulus_GPa": {"PBEsol": 387, "r²SCAN": 378, "RPBE": 332}, "elastic_constants_in_PBEsol_GPa": {"C11": 649, "C12": 257, "C44": 286}}, "structure_in_PBEsol": {"point_group_within_0.04_Å": "m-3m", "in_words": "One Re has 12 Ir at 2.69 Å, and lies on a site of Ir, which in the perfect crystal has 12 neighbours at a mean 2.71 Å.", "nearest_atoms_Å": ["Re 0.00 0.00 0.00", "Ir 1.90 1.90 0.00", "Ir 1.90 0.00 1.90", "Ir 1.90 0.00 -1.90", "Ir -1.90 1.90 0.00", "Ir -1.90 -1.90 0.00", "Ir 0.00 -1.90 -1.90", "Ir -1.90 0.00 1.90", "Ir 0.00 1.90 1.90", "Ir 0.00 -1.90 1.90", "Ir 1.90 -1.90 0.00", "Ir -1.90 0.00 -1.90", "Ir 0.00 1.90 -1.90"]}, "Bader_charges_and_volumes_in_PBEsol": "Re +0.77 e and 12.6 Å³", "elastic_dipole_eV": {"PBEsol": [0.8, 0.8, 0.8, 0.0, 0.0, 0.0], "r²SCAN": [0.7, 0.7, 0.7, 0.0, 0.0, 0.0], "RPBE": [0.5, 0.5, 0.5, 0.0, 0.0, 0.0]}, "relaxation_volume_Å3": {"PBEsol": 0.3, "r²SCAN": 0.3, "RPBE": 0.2}, "slopes_of_the_formation_energy": {"meV_per_%_of_biaxial_strain": {"(1 1 1)": {"PBEsol": -11, "r²SCAN": -11, "RPBE": -7}}, "meV_per_%_of_strain_under_uniaxial_stress": {"[1 0 0]": {"PBEsol": -3, "r²SCAN": -3, "RPBE": -2}}}, "agreement_of_the_methods": "Each of the defect's volumes and slopes has 3 methods. Of the 1 that aren't close to zero, they agree on every sign, and their range is a median 36% of the largest size.", "series_in_PBEsol": {"hydrostatic_pressure": {"volume_change_%": [-1.5, 0.0, 1.5], "pressure_GPa": [6.04, 0.0, -5.57], "defect": {"change_in_formation_energy_meV": [12, 0, -11], "mean_distance_from_Re_to_its_12_nearest_Ir_Å": [2.678, 2.69, 2.702]}}, "biaxial_strain_on_(1 1 1)": {"strain_%": [-2.0, -1.0, 0.0, 1.0, 2.0], "stress_GPa": [-19.63, -9.21, 0.0, 8.11, 15.22], "volume_change_per_unit_strain": 1.49, "defect": {"change_in_formation_energy_meV": [28, 13, 0, -10, -20], "mean_distance_from_Re_to_its_12_nearest_Ir_Å": [2.665, 2.678, 2.69, 2.702, 2.714]}}, "uniaxial_stress_along_[1 0 0]": {"strain_%": [-1.0, 0.0, 1.0], "stress_GPa": [-5.1, 0.0, 4.96], "volume_change_per_unit_strain": 0.43, "defect": {"change_in_formation_energy_meV": [3, 0, -3], "mean_distance_from_Re_to_its_12_nearest_Ir_Å": [2.687, 2.69, 2.693]}}}, "run_times": ["PBEsol relaxation, in the DFT code (108 atoms): 29 s on 32 vCPUs (AMD EPYC).", "PBEsol relaxation and search for lower states of the perfect supercell, in the DFT code (108 atoms): 84 s on 32 vCPUs (AMD EPYC).", "PBEsol relaxation and search for lower states, in the DFT code (108 atoms): 309 s on 32 vCPUs (Intel Xeon).", "PBEsol relaxations and searches for lower states under strain of the perfect supercell, in the DFT code, 3 runs (108 atoms): 140 to 717 s each on 32 vCPUs (AMD EPYC).", "PBEsol relaxations and searches for lower states under strain, in the DFT code, 3 runs (108 atoms): 836 to 1,950 s each on 32 vCPUs (AMD EPYC).", "r²SCAN relaxation and search for lower states of the perfect supercell, in the DFT code (108 atoms): 157 s on 32 vCPUs (AMD EPYC).", "r²SCAN relaxation and search for lower states, in the DFT code (108 atoms): 667 s on 32 vCPUs (AMD EPYC).", "RPBE relaxation and search for lower states of the perfect supercell, in the DFT code (108 atoms): 80 s on 32 vCPUs (AMD EPYC).", "RPBE relaxation and search for lower states, in the DFT code (108 atoms): 320 s on 32 vCPUs (Intel Xeon)."]}